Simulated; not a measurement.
{"material": "amorphous SiO₂/largely crystalline HfO₂ with an oxide layer of Nd", "family": "dipole layers between amorphous silica and largely crystalline hafnia", "design": {"dopant": "Nd", "codopant": null, "share": 50}, "added_cations_1e14_per_cm2": {"Nd": 7.26}, "method": "Learned potentials made this structure. NEP89 quenched the two films, and PET-MAD relaxed them, and then, with every mass set to 25 u, melted the middle of the stack at 5000 K, held it at 3200 K for 4.5 ps, cooled it to 1400 K in 9 ps and then to 100 K, and relaxed it. r²SCAN in our DFT code at 500 eV (PAW, Γ point, dipole correction) then relaxed it for up to 12 steps, towards 0.12 eV/Å. Atoms tagged 0 stayed where the potentials put them, and those tagged 2 moved as one body. The undoped stacks' and crystalline oxides' values were calculated beforehand in our DFT code, with the same PAW files. A threshold shift is the vacuum step of a blank, which is the same stack with a layer of HfO₂, less this stack's. The learned potential is poor for open 4f shells, so it melted La in place of Nd, and only the DFT relaxation tells the two apart. There Nd is trivalent, with its 4f electrons held in the core, so their levels are left out of the gap.", "check_against_measurements": "This method missed its check: for six elements, differences between mean shifts were 0.32 V off, where 0.25 was allowed and predicting no change gives 0.44. That supports a large change's direction, and not its size. The other quantities are unchecked. No measured shift was compared for Nd.", "limits": "There is no silicon channel, gate metal or fixed charge, and the layer was put at the interface by hand. The potentials have no explicit long-range electrostatics. PET-MAD's energies favour large dipoles more than r²SCAN's do, so it probably exaggerates differences between layers. The slab's free faces can set its gap. The melt's height is fixed by an assumed volume for each oxide, which the added thickness mostly repeats.", "note": "This is one small glass. Its step scatters from glass to glass by 0.6 to 1.2 V, depending on the layer, so only the mean of many is a prediction. A state's shares are as our DFT code divides it among the atoms, and another division would give other shares.", "caution": "Some of these results are doubtful; see the notes after them.", "zero_of_the_shifts": "The blank only adds HfO₂ to HfO₂, which should shift nothing, yet its vacuum step lies 0.26 ± 0.05 V from that of the stack with no layer, for an unknown cause. So the zero of these shifts is unsure by about that much, and those from the blank were mostly more negative than the measured ones.", "threshold_shift_of_all_cells_V": {"mean": -0.508, "standard_error": 0.069, "cells": 127, "mean_from_the_stack_with_no_layer": -0.242}, "r2SCAN": {"vacuum_step_hafnia_less_silica_eV": -1.337, "slab_gap_eV": 4.148, "highest_filled_state_shares": {"O": 0.94, "Si": 0.05, "Hf": 0.0, "Nd": 0.01}, "lowest_empty_state_shares": {"O": 0.4, "Si": 0.0, "Hf": 0.6, "Nd": 0.0}, "threshold_shift_V": -0.308, "largest_force_left_eV_per_angstrom": 0.082, "dopants": {"Nd": {"effective_coordination_number": 5.16, "oxygen_bond_angstrom": 2.358, "share_of_its_oxygens_on_Si": 0.59, "share_of_its_oxygens_on_Hf": 0.5}}, "Si_O_Si_bridges": 38, "oxygens_on_one_Si": 20, "O_O_bonds": 0}, "structure_from_the_learned_potentials": {"cell_angstrom": [10.5, 10.5, 29.0], "elements": "O Si Si O O Si Si O O Si O O Si O O O O O Si O O O O O O O O O Si O O Si O O O Si Si O O O Si O O O Si O O Si O O Si Si Si O Si O O O O Si O O Si Si Si O Si Si O O O O O O Hf O Hf Hf O O O O Hf Hf O Hf O O O O O O Hf Hf O O Hf Hf O O Hf O O Hf Hf O O O O Hf Hf O O Hf O O Hf O O O O O Hf O O Hf O Hf O Hf O O O O Hf O O O Hf O O O O Hf O Nd Nd Nd Nd O Nd Nd O O O O O O Nd O O O O Nd", "tags": "01110100000101101000111101010101000000001111011110100011100101011101100111221122212122111222121122112212222111121121112212121211122222121122112111111111111111111111", "positions_angstrom": [[0.079, 10.281, 7.432], [9.538, 0.591, 11.527], [7.939, 5.488, 10.504], [0.773, 3.769, 9.58], [1.404, 2.57, 7.229], [6.712, 2.992, 8.929], [5.028, 10.358, 6.797], [2.867, 2.865, 5.118], [10.083, 4.404, 7.452], [9.795, 4.608, 5.841], [2.537, 8.238, 8.201], [8.78, 4.735, 11.678], [1.362, 2.436, 5.607], [9.046, 9.481, 11.543], [7.038, 1.455, 9.494], [9.0, 10.304, 5.273], [8.856, 6.897, 10.311], [5.268, 10.115, 8.376], [1.043, 3.939, 8.028], [8.203, 4.44, 5.49], [8.582, 9.179, 8.866], [6.988, 5.985, 15.52], [3.635, 7.178, 11.495], [0.304, 8.675, 9.868], [4.459, 1.349, 6.493], [1.105, 7.318, 12.413], [0.972, 0.906, 5.217], [4.901, 0.614, 10.724], [0.024, 10.211, 5.795], [7.095, 5.598, 18.55], [4.045, 9.175, 6.264], [8.625, 3.494, 12.76], [6.815, 3.069, 7.273], [0.403, 8.743, 5.274], [2.076, 5.134, 7.634], [9.358, 0.05, 8.485], [3.682, 5.298, 7.856], [0.218, 3.483, 5.08], [10.279, 6.094, 5.391], [7.656, 1.917, 5.154], [6.317, 6.786, 14.213], [5.371, 5.526, 13.795], [6.485, 6.102, 10.752], [3.322, 7.035, 16.013], [0.621, 7.326, 6.014], [4.153, 5.527, 9.355], [9.835, 0.793, 9.902], [6.1, 0.132, 9.759], [6.596, 9.276, 10.406], [2.228, 7.192, 5.803], [0.198, 0.398, 14.386], [4.264, 2.882, 5.965], [7.805, 0.562, 6.019], [8.265, 0.832, 7.564], [2.121, 6.546, 11.471], [5.25, 3.081, 9.733], [7.658, 4.227, 9.446], [6.435, 10.212, 6.014], [4.238, 3.925, 7.222], [4.161, 2.028, 10.52], [4.31, 6.599, 7.102], [1.58, 6.535, 9.913], [3.308, 7.849, 6.812], [4.569, 8.155, 16.063], [1.14, 7.682, 8.894], [0.246, 0.615, 12.664], [7.058, 3.302, 5.702], [9.201, 8.482, 10.187], [9.721, 5.023, 17.897], [5.545, 3.432, 5.085], [0.199, 7.421, 7.598], [8.827, 2.03, 11.952], [1.431, 0.675, 19.459], [4.246, 3.525, 20.304], [4.203, 3.704, 22.394], [0.322, 3.707, 23.868], [8.298, 10.064, 18.798], [5.44, 5.289, 19.723], [5.619, 5.459, 21.911], [3.089, 5.454, 22.106], [2.763, 0.202, 23.917], [1.633, 0.735, 15.057], [6.867, 1.953, 23.494], [0.459, 5.354, 19.515], [8.34, 5.454, 22.106], [6.868, 8.952, 23.494], [9.796, 3.885, 13.83], [6.759, 0.34, 19.755], [6.196, 1.924, 15.291], [8.012, 7.202, 23.918], [5.572, 3.707, 23.866], [5.616, 1.957, 21.909], [6.249, 4.032, 15.102], [1.618, 8.951, 23.496], [8.184, 3.69, 16.232], [6.808, 3.652, 20.1], [1.618, 5.453, 23.497], [4.205, 7.204, 22.395], [9.443, 1.256, 14.983], [10.127, 6.47, 15.563], [1.618, 1.953, 23.494], [0.322, 0.206, 23.868], [4.187, 0.523, 20.318], [9.455, 3.704, 22.394], [9.454, 7.205, 22.394], [0.321, 7.208, 23.87], [0.367, 1.958, 21.911], [9.468, 3.782, 20.179], [4.025, 1.858, 18.129], [3.05, 5.173, 16.799], [8.08, 3.841, 18.508], [3.09, 8.953, 22.106], [2.321, 8.717, 18.73], [10.387, 1.964, 19.752], [8.013, 0.202, 23.917], [7.693, 10.166, 16.904], [10.136, 4.529, 15.787], [1.794, 5.894, 18.222], [2.763, 7.2, 23.919], [3.089, 1.955, 22.105], [9.63, 0.1, 20.303], [8.34, 8.954, 22.106], [7.891, 1.517, 16.252], [2.764, 3.703, 23.92], [1.493, 4.021, 16.119], [9.454, 0.204, 22.393], [9.213, 1.837, 18.152], [5.766, 2.003, 19.636], [5.419, 8.055, 14.687], [4.203, 0.204, 22.393], [5.571, 0.208, 23.867], [0.369, 5.458, 21.912], [8.34, 1.955, 22.104], [5.571, 7.207, 23.87], [0.724, 9.031, 19.757], [0.368, 8.957, 21.91], [10.118, 9.097, 18.077], [4.452, 4.936, 18.094], [6.868, 5.453, 23.496], [5.618, 8.957, 21.911], [4.513, 7.0, 20.271], [7.488, 8.357, 19.14], [8.014, 3.703, 23.919], [2.893, 2.009, 19.712], [4.312, 3.849, 15.628], [1.425, 2.902, 11.424], [9.688, 7.459, 13.442], [1.489, 8.676, 16.519], [3.802, 1.534, 15.819], [6.736, 2.394, 17.889], [4.7, 4.823, 11.701], [8.02, 7.25, 17.251], [10.314, 7.186, 20.098], [10.426, 9.314, 14.69], [3.79, 9.576, 16.207], [2.316, 4.992, 11.909], [5.559, 7.879, 17.292], [1.403, 3.37, 19.527], [5.014, 7.722, 9.815], [2.747, 1.927, 9.833], [3.885, 2.677, 11.991], [7.13, 3.569, 13.342], [7.449, 7.263, 13.226], [5.014, 8.966, 19.322]]}, "structure_after_r2SCAN": {"cell_angstrom": [10.5, 10.5, 29.0], "elements": "O Si Si O O Si Si O O Si O O Si O O O O O Si O O O O O O O O O Si O O Si O O O Si Si O O O Si O O O Si O O Si O O Si Si Si O Si O O O O Si O O Si Si Si O Si Si O O O O O O Hf O Hf Hf O O O O Hf Hf O Hf O O O O O O Hf Hf O O Hf Hf O O Hf O O Hf Hf O O O O Hf Hf O O Hf O O Hf O O O O O Hf O O Hf O Hf O Hf O O O O Hf O O O Hf O O O O Hf O Nd Nd Nd Nd O Nd Nd O O O O O O Nd O O O O Nd", "tags": "01110100000101101000111101010101000000001111011110100011100101011101100111221122212122111222121122112212222111121121112212121211122222121122112111111111111111111111", "positions_angstrom": [[0.079, 10.281, 7.432], [9.509, 0.528, 11.473], [7.777, 5.506, 10.488], [0.82, 3.726, 9.578], [1.404, 2.57, 7.229], [6.606, 2.962, 8.912], [5.028, 10.358, 6.797], [2.867, 2.865, 5.118], [10.083, 4.404, 7.452], [9.795, 4.608, 5.841], [2.537, 8.238, 8.201], [8.631, 4.664, 11.576], [1.362, 2.436, 5.607], [8.992, 9.429, 11.52], [6.993, 1.443, 9.496], [9.0, 10.304, 5.273], [8.729, 6.868, 10.236], [5.268, 10.115, 8.376], [1.043, 3.939, 8.028], [8.203, 4.44, 5.49], [8.577, 9.173, 8.825], [6.779, 5.709, 15.446], [3.492, 7.093, 11.558], [0.257, 8.618, 9.884], [4.459, 1.349, 6.493], [0.88, 7.076, 12.407], [0.972, 0.906, 5.217], [4.899, 0.523, 10.76], [0.024, 10.211, 5.795], [6.797, 5.24, 18.324], [4.045, 9.175, 6.264], [8.482, 3.396, 12.599], [6.815, 3.069, 7.273], [0.403, 8.743, 5.274], [2.076, 5.134, 7.634], [9.358, 0.05, 8.485], [3.682, 5.298, 7.856], [0.218, 3.483, 5.08], [10.279, 6.094, 5.391], [7.656, 1.917, 5.154], [6.228, 6.563, 14.12], [5.3, 5.33, 13.604], [6.346, 6.148, 10.81], [3.201, 6.682, 15.784], [0.621, 7.326, 6.014], [4.149, 5.549, 9.348], [9.849, 0.756, 9.883], [6.093, 0.087, 9.762], [6.592, 9.21, 10.366], [2.228, 7.192, 5.803], [0.333, 0.414, 14.271], [4.264, 2.882, 5.965], [7.805, 0.562, 6.019], [8.265, 0.832, 7.564], [1.991, 6.422, 11.482], [5.111, 2.977, 9.68], [7.432, 4.276, 9.416], [6.435, 10.212, 6.014], [4.238, 3.925, 7.222], [4.078, 1.888, 10.513], [4.31, 6.599, 7.102], [1.548, 6.496, 9.894], [3.308, 7.849, 6.812], [4.36, 7.897, 15.852], [1.128, 7.667, 8.898], [0.255, 0.555, 12.54], [7.058, 3.302, 5.702], [9.136, 8.431, 10.143], [9.418, 4.836, 17.693], [5.545, 3.432, 5.085], [0.199, 7.421, 7.598], [8.754, 1.925, 11.863], [1.226, 0.32, 19.26], [4.043, 3.132, 20.098], [4.013, 3.322, 22.177], [0.131, 3.325, 23.651], [8.119, 9.744, 18.538], [5.183, 4.918, 19.515], [5.428, 5.077, 21.694], [2.899, 5.072, 21.889], [2.573, -0.179, 23.7], [1.718, 1.107, 14.658], [6.677, 1.571, 23.277], [0.276, 5.038, 19.229], [8.15, 5.072, 21.889], [6.678, 8.57, 23.278], [9.629, 3.742, 13.689], [6.576, -0.01, 19.518], [6.108, 1.641, 15.044], [7.822, 6.82, 23.701], [5.382, 3.325, 23.649], [5.426, 1.575, 21.692], [6.101, 3.763, 14.896], [1.428, 8.569, 23.279], [8.007, 3.418, 16.028], [6.598, 3.286, 19.886], [1.428, 5.071, 23.28], [4.014, 6.822, 22.178], [9.432, 1.048, 14.835], [9.898, 6.457, 15.442], [1.427, 1.571, 23.277], [0.132, -0.175, 23.651], [3.994, 0.147, 20.082], [9.265, 3.322, 22.177], [9.264, 6.823, 22.178], [0.131, 6.826, 23.653], [0.177, 1.576, 21.694], [9.282, 3.441, 19.937], [3.851, 1.49, 17.884], [2.869, 4.827, 16.495], [7.854, 3.519, 18.314], [2.9, 8.571, 21.889], [2.14, 8.37, 18.621], [10.194, 1.625, 19.528], [7.823, -0.18, 23.7], [7.601, 9.858, 16.619], [9.88, 4.453, 15.576], [1.478, 5.719, 17.848], [2.572, 6.819, 23.702], [2.899, 1.574, 21.888], [9.421, -0.243, 20.076], [8.149, 8.572, 21.889], [7.809, 1.235, 16.018], [2.574, 3.321, 23.703], [1.189, 3.898, 15.853], [9.263, -0.177, 22.176], [9.028, 1.501, 17.926], [5.572, 1.635, 19.398], [5.271, 7.823, 14.51], [4.013, -0.178, 22.176], [5.381, -0.174, 23.65], [0.179, 5.076, 21.695], [8.15, 1.573, 21.887], [5.381, 6.825, 23.653], [0.513, 8.692, 19.575], [0.178, 8.575, 21.693], [9.903, 8.661, 17.898], [4.065, 4.587, 17.971], [6.678, 5.071, 23.279], [5.428, 8.575, 21.694], [4.323, 6.64, 20.074], [7.27, 8.066, 18.952], [7.824, 3.321, 23.702], [2.704, 1.64, 19.452], [4.157, 3.55, 15.428], [1.409, 2.776, 11.426], [9.617, 7.727, 13.459], [1.301, 8.02, 16.497], [3.805, 1.152, 15.591], [6.562, 2.048, 17.66], [4.555, 4.735, 11.551], [7.829, 6.885, 17.151], [10.12, 6.809, 19.915], [10.796, 9.327, 14.68], [3.462, 9.246, 15.947], [2.244, 4.867, 11.869], [5.336, 7.688, 17.109], [1.211, 3.029, 19.227], [4.875, 7.738, 9.937], [2.654, 1.668, 9.88], [3.8, 2.604, 11.946], [6.97, 3.376, 13.127], [7.482, 7.08, 13.313], [4.887, 8.612, 19.193]]}, "notes_on_the_results": {"known_limit": "Where our DFT code holds a lanthanide's 4f shell in the core, it uses pslibrary's PAW files with an added f projector. That projector was set by agreement with VASP, so a repeat in VASP isn't wholly independent. "}, "run_times": ["melt and quench of 2 cells with the learned potential PET-MAD, 64 runs (164 atoms): 2,869 to 5,592 s each on 4 vCPUs (AMD EPYC, Intel Xeon).", "r²SCAN relaxation in our DFT code, 127 runs (164 atoms): 146 to 1,504 s each on 16 vCPUs (AMD EPYC, Intel Xeon).", "HSE06 single point in our DFT code, 4 runs (164 atoms): 504 to 680 s each on 16 vCPUs (AMD EPYC, Intel Xeon)."]}